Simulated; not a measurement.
{"formula": "HfTi2Pd4As4", "space_group": "Pm", "property": "plasma frequency and Fermi velocity", "method": {"name": "r²SCAN", "program": "The DFT code and BoltzTraP2 26.3.1", "known_error": "In our tests on 28 metals, its plasma frequencies missed the measured ones by 13% in the median and were mostly too high, most of all in the magnets Fe and FeSn, at 1.7 and 2.6 times the measured."}, "notes": ["BoltzTraP2 interpolated the bands from 774 irreducible k-points. The sums over the Fermi surface are at 300 K, without spin–orbit coupling. The plasma frequency is Drude's, unscreened. All electrons are taken to have one mean free path λ, which isn't calculated. Correlations that make electrons heavier are left out."], "caution": "Some of these results are doubtful; see the notes after them.", "structure": {"cell": {"a": 6.463, "b": 3.827, "c": 7.606, "beta": 91.13}, "sites": [["Hf", "1a", 0, 0, 0], ["Ti", "1a", 0.4987, 0, 0.1315], ["Ti", "1b", 0.9141, 0.5, 0.6228], ["Pd", "1a", 0.0887, 0, 0.373], ["Pd", "1a", 0.597, 0, 0.7424], ["Pd", "1b", 0.3064, 0.5, 0.875], ["Pd", "1b", 0.8181, 0.5, 0.2499], ["As", "1a", 0.1905, 0, 0.6836], ["As", "1a", 0.6786, 0, 0.4317], ["As", "1b", 0.2401, 0.5, 0.2001], ["As", "1b", 0.7078, 0.5, 0.934]], "relaxed_in": "r²SCAN", "starting_structure": "a calculated one from the Open Quantum Materials Database"}, "values": {"plasma_frequency_eV": 0.81, "rms_fermi_velocity_1e5_m_per_s": 1.81, "resistivity_times_mean_free_path_1e-16_ohm_m2": 146, "lowest_plasma_frequency_eV": 0.58, "highest_plasma_frequency_eV": 0.96, "resistivity_times_mean_free_path_along_best_axis_1e-16_ohm_m2": 94.3, "resistivity_times_mean_free_path_along_worst_axis_1e-16_ohm_m2": 272}, "ground_state": {"method": "r²SCAN", "program": "dft", "energy_above_hull_meV_per_atom": 30, "magnetic_order": "none"}, "notes_on_the_results": {"notes": ["The plasma frequency is 0.96 eV along b, 0.85 at 9° from [101] and 0.58 along [10−1], with a root mean square of 0.81. On their own k-mesh, these sums have 0.13 states per eV and atom at the Fermi level.", "The resistivity times λ is 94.3 × 10⁻¹⁶ Ω m² along b, 159 at 7° from [101] and 272 at 3° from [10−1], with a harmonic mean of 146.", "In this method it has few carriers, whose number rests on a slight overlap of the bands, so these figures are only rough."]}, "run_times": {"this_property": ["r²SCAN single point with band energies, 5 runs (11 atoms, 240 k-points): from 19 s (bands at 109 k-points) to 46 s (bands at 774 k-points) on 16 vCPUs (AMD EPYC), summing to 3.0 min.", "BoltzTraP2, band interpolation and Boltzmann transport, 3 runs (11 atoms): from 2 s (4 bands, 299 irreducible k-points) to 4 s (5 bands, 774 irreducible k-points) on 4 vCPUs (AMD EPYC), summing to 9 s.", "Together these used 48 vCPU-minutes."]}}